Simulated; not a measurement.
{"formula": "CsH2PO4", "space_group": "P2_1/m", "property": "sound speeds, the Debye temperature, and rough estimates of the thermal conductivity", "method": {"name": "Christoffel's equation for sound, starting from the crystal as relaxed in revPBE", "program": "dft", "in_general": "The elastic constants, from strained cells in the ground state's own method, give the speeds and the Debye temperature. Cahill's model gives the conductivity of a glass, and Slack's formula a rough one for the crystal, with no scattering calculated and the anharmonicity guessed from Poisson's ratio. In our test on 51 measured crystals, with r²SCAN's elastic constants, Slack's was typically off by a factor of 2.6, either way. The ground state's own program gives the stresses. Our own scripts fit the elastic constants to them, and apply the published formulas.", "caveats": ["In the real crystal, the H of each of the shortest hydrogen bonds lies in one of two places at random. Here it lies midway between them."]}, "caution": "Some of these results are doubtful; see the notes after them.", "values": {"longitudinal_sound_speed_of_a_polycrystal_in_km/s": null, "shear_sound_speed_of_a_polycrystal_in_km/s": null, "Debye_mean_of_the_sound_speeds_in_km/s": null, "highest_sound_speed_in_any_direction_in_km/s": null, "lowest_sound_speed_in_any_direction_in_km/s": null, "acoustic_impedance_of_a_polycrystal_in_MRayl": null, "Debye_temperature_from_the_elastic_constants_in_K": null, "least_lattice_thermal_conductivity_at_300_K_by_Cahill's_model_in_W/(m_K)": null, "lattice_thermal_conductivity_at_300_K_by_Slack's_formula_in_W/(m_K)": null}, "structure": {"cell": {"a": 5.066, "b": 6.669, "c": 8.331, "beta": 109.27}, "sites": [["Cs", "2e", 0.4408, 0.25, 0.7286], ["H", "2a", 0, 0, 0], ["H", "2e", 0.6847, 0.25, 0.3309], ["P", "2e", 0.0344, 0.25, 0.2216], ["O", "2e", 0.3487, 0.25, 0.3114], ["O", "2e", 0.8947, 0.25, 0.37], ["O", "4f", 0.0797, 0.5566, 0.8857]], "relaxed_in": "revPBE", "starting_structure": "a calculated one from the Materials Project"}, "notes_on_the_results": {"notes": ["Sound, from the elastic constants by the DFT code's revPBE: there are no speeds to give.", "Stiffness: a strain of about 1% moves atoms by up to 0.34 Å, too far for the stresses to be taken as linear in it, so there are no reliable elastic constants. The crystal is very soft along that motion, or unstable. Atoms of the site O3 move furthest, one of them roughly along [1−11], under the strain ε₂ = +1%, ε₄ = −1.5% (x along a and y in the plane of a and b).", "A linear fit to the stresses all the same gives, in GPa, C₁₁ = 53.8, C₁₂ = 6.6, C₁₃ = 7.4, C₂₂ = 17.2, C₂₃ = 10.9, C₃₃ = 22.4, C₄₄ = 0.7, C₅₅ = 3.8, C₆₆ = 1.4, C₁₅ = 2.1, C₂₅ = −2.2, C₃₅ = 1.1, C₄₆ = −8.0 (atoms relaxed under strains of about 1%, x along a and y in the plane of a and b). By those the crystal would be mechanically unstable. These numbers may be far off, and don't count as results."]}, "run_times": {"this_calculation": ["revPBE relaxation in a fixed cell for the elastic constants, 8 runs (16 atoms, 72 k-points): from 7 s (7 steps) to 39 s (12 steps) on 16 vCPUs, summing to 2.4 min."]}}